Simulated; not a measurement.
{"formula": "GdCo4B", "space_group": "P6/mmm", "property": "magnetic moments under pressure", "method": {"name": "r²SCAN, from cells of slightly less and more volume with the shape and atoms relaxed, at 0 K", "program": "dft", "known_error": "In our tests of r²SCAN on three strongly magnetic metals, the net moment's fall with pressure was within 12% of the measured one in two of them, but three times too small in YFe₂, and in 29 crystals whose d ln m/d ln V was 1 or more, another meta-GGA found no magnetic order in half, and typically differed by a factor of two in the rest."}, "notes": ["The remaining notes are on the crystal's structure and ground state.", "r²SCAN puts the magnetic metals Cr, Fe and Co too low in energy beside many of their compounds, so one that has been made can seem unstable, most of all where that element is among its competing phases.", "r²SCAN can give a metal moments that are too large, or that the real one lacks, and can choose the wrong order."], "caution": "The crystal's structure or ground state is in some doubt; see the notes after the results.", "structure": {"cell": {"a": 5.047, "c": 6.766}, "sites": [["Gd", "1a", 0, 0, 0], ["Gd", "1b", 0, 0, 0.5], ["Co", "2c", "1/3", "2/3", 0], ["Co", "6i", 0.5, 0, 0.286], ["B", "2d", "1/3", "2/3", 0.5]], "relaxed_in": "r²SCAN", "starting_structure": "a calculated one from the Materials Project"}, "values": {"log_moment_slope_with_log_volume": 0.67, "hydrostatic_bulk_modulus_GPa": 158}, "ground_state": {"method": "r²SCAN", "program": "dft", "energy_above_hull_meV_per_atom": 44, "magnetic_order": "ferrimagnetic"}, "notes_on_the_results": {"notes": ["With 2% less and more volume (steps of 0.02 in ln V), and the shape and atoms relaxed, in the same magnetic order, the pressure changes by +3.30 and −3.01 GPa, which is a bulk modulus of 158 GPa. Each 1% of volume changes a by 0.37% and c by 0.26%.", "The integral of the spin density's size, which is 2.31 μB per atom, changes by −1.31% when squeezed and by +1.36% when stretched, so d ln m/d ln V is 0.67. The net moment changes by +0.100 and −0.106 μB per formula unit.", "The remaining notes are on the crystal's structure and ground state.", "In its magnetic order, a distortion strains the crystal by up to 1.3% and shifts atoms by up to 0.03 Å, which is averaged out in the structure that is given."]}, "run_times": {"this_property": ["r²SCAN relaxation in a fixed cell, 8 runs (12 atoms, 576 k-points, spin-polarised): from 28 s (2 steps) to 54 s (4 steps) on 16 vCPUs (AMD EPYC), summing to 5.9 min."]}}